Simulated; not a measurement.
{"formula": "Zr2Al", "space_group": "P6_3/mmc", "property": "surface energy and work function", "of": {"face": "(1 1 -2 0)", "termination": "Zr2Al, with Zr2Al at 2.45 Å beneath it as cut"}, "method": {"name": "r²SCAN on a slab", "program": "dft", "known_error": "In our r²SCAN tests, work functions were 0.2 eV too low on average and up to 0.7 (37 faces of 16 crystals), and five elements' mean surface energies within 21% of measurement; compounds' are untested."}, "notes": ["The surface stress is rough: in our test on one face of a metal, it went from 0.8 to 1.9 N/m with the mesh and the thickness.", "The cut breaks 23.8 Zr–Al (2.83 to 3.19 Å) and 15.9 Zr–Zr (3.19 Å) bonds per nm², for the two new faces together.", "The slab is bare and stoichiometric. A learned potential (PET-OMat) chose its cut and starting positions, from which r²SCAN relaxed it. A reconstruction may have been missed, and no other thickness was tried."], "caution": "The crystal's structure or ground state is in some doubt; see the notes after the results.", "structure": {"cell": {"a": 4.899, "c": 5.937}, "sites": [["Zr", "2a", 0, 0, 0], ["Zr", "2c", "1/3", "2/3", 0.25], ["Al", "2d", "1/3", "2/3", 0.75]], "relaxed_in": "r²SCAN", "starting_structure": "a calculated one from the Materials Project", "slab": {"atoms": 30, "thickness_A": 12.2, "surface_cell": {"a": 5.94, "b": 8.49, "gamma": 90.0}}}, "values": {"surface_energy_J_per_m2": 1.79, "work_function_eV": 4.14, "tensile_surface_stress_averaged_over_directions_N_per_m": 1.5, "outer_atoms_move_out_from_slab_middle_A": {"Zr": {"least": -0.16, "greatest": 0.02}, "Al": -0.01}}, "ground_state": {"method": "r²SCAN", "program": "dft", "energy_above_hull_meV_per_atom": 11, "magnetic_order": "none"}, "notes_on_the_results": {"notes": ["The remaining notes are on the crystal's structure and ground state.", "Learned potentials relaxed some other structures of this formula and put them higher, and DFT didn't calculate them, so one may still be lower."]}, "run_times": {"this_property": ["The learned potential PET-OMat, first guess at the structure, which DFT may not use (6 atoms): 9 s on 4 vCPUs (AMD EPYC).", "The learned potential PET-OMat, screening and relaxations of candidate slabs, 3 runs (at most 112 atoms): from 23 s (1 face) to 93 s (13 faces) on 16 vCPUs, summing to 2.6 min.", "r²SCAN relaxation in a fixed cell, 5 runs (cell with vacuum): from 19 s (18 atoms, 64 k-points, 4 steps) to 67 s (48 atoms, 28 k-points, 6 steps) on 16 vCPUs (AMD EPYC), summing to 3.5 min.", "r²SCAN single point, 7 runs: from 15 s (18 atoms, 144 k-points, cell with vacuum) to 62 s (48 atoms, 60 k-points, cell with vacuum) on 16 vCPUs (AMD EPYC), summing to 3.8 min.", "r²SCAN single point, 3 runs (6 atoms): from 13 s (1,584 k-points) to 42 s (1,920 k-points) on 4 vCPUs, summing to 89 s.", "Together these used 2.7 vCPU-hours.", "These runs were for 5 cuts of its faces together."]}}